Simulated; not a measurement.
{"formula": "Ca3La2Mg4", "space_group": "P-3m1", "property": "relaxed structure and formation energy", "method": {"name": "r²SCAN", "program": "dft", "known_error": "On alloys and other crystals with few anions or none in our tests, it missed measured formation enthalpies by 0.05 eV per atom and volumes by 1.5% on average. Its competing phases and elements may have used any of our builds. Put on one zero, their energies agreed within 0.13 meV per atom in nine of ten, but about one magnetic run in fifty ended in another state."}, "notes": ["A learned potential took the relaxation's first steps, and DFT finished it. No distortion of lower symmetry was looked for, except any that an order of spins or orbitals brings, so the crystal may be unstable against one.", "The hull is built from a list of measured and predicted phases of these elements, in the same method. Most of those were relaxed by a learned potential and then loosely by DFT, which in a few left the potential's cell as it was.", "The states at the Fermi level are averaged over about 0.1 eV.", "A label such as Ca1 counts that element's sites, in the structure's order.", "The formation energy is relative to fcc Ca, double hcp La and hcp Mg.", "Our list of phases has no other structure of this formula, so none was compared."], "caution": "Some of these results are doubtful; see the notes after them.", "values": {"formation_energy_eV_per_atom": -0.057, "energy_above_hull_meV_per_atom": 49, "cohesive_energy_eV_per_atom": 2.39, "band_gap_eV": 0.0, "states_at_fermi_level_per_eV_per_atom": 0.91, "unenhanced_sommerfeld_coefficient_mJ_per_K2_per_mol_of_atoms": 2.15, "density_g_per_cm3": 2.78, "volume_Å3_per_atom": 32.82, "magnetic_order": "ferromagnetic", "kind_of_order_is_decided_in_this_method": false, "net_moment_μB_per_formula_unit": 1.21, "dimensions_of_bonding": 3, "is_polar": false, "nearest_neighbours_Å": {"La–Mg": 3.31, "Mg–Mg": 3.35, "Ca–Mg": 3.36}, "neighbours": {"Ca1": "8 Mg (6 at 3.47 and 2 at 3.63 Å) and 6 La at 3.92 Å", "Ca2": "4 Mg (1 at 3.36 and 3 at 3.39 Å), 3 Ca at 3.64 Å and 4 La (1 at 3.94 and 3 at 4.03 Å)", "La": "7 Mg (1 at 3.31, 3 at 3.43 and 3 at 3.59 Å) and 7 Ca (3 at 3.92, 1 at 3.94 and 3 at 4.03 Å)", "Mg1": "1 Mg at 3.35 Å, 4 Ca (3 at 3.39 and 1 at 3.63 Å) and 3 La at 3.59 Å", "Mg2": "4 La (1 at 3.31 and 3 at 3.43 Å) and 4 Ca (1 at 3.36 and 3 at 3.47 Å)"}, "lowest_mixture_of_other_formulas": [{"formula": "CaLaMg2", "space_group": "Fm-3m", "share_of_atoms": 0.889, "formation_energy_eV_per_atom": -0.12, "structure_is_from": "the Materials Project"}, {"formula": "Ca", "share_of_atoms": 0.111}], "energy_above_that_mixture_meV_per_atom": 49}, "structure": {"cell": {"a": 5.67, "c": 10.609}, "sites": [["Ca", "1a", 0, 0, 0], ["Ca", "2d", "1/3", "2/3", 0.4253], ["La", "2d", "1/3", "2/3", 0.7965], ["Mg", "2c", 0, 0, 0.3421], ["Mg", "2d", "1/3", "2/3", 0.1085]], "relaxed_in": "r²SCAN", "before_relaxation": {"source": "a calculated one from the Alexandria database", "space_group": "P-3m1", "cell": {"a": 5.633, "c": 10.676}, "sites": [["Ca", "1a", 0, 0, 0], ["Ca", "2d", "1/3", "2/3", 0.423], ["La", "2d", "1/3", "2/3", 0.7954], ["Mg", "2c", 0, 0, 0.3397], ["Mg", "2d", "1/3", "2/3", 0.106]]}}, "notes_on_the_results": {"notes": ["The magnetic order is undecided, since a rougher run with opposed spins, which are slight within the atomic spheres, ended near or below parallel spins and wasn't followed up. DFT often gives a metal weak moments that the real one lacks, so this one's may not be real."]}, "run_times": {"relaxation_and_ground_state": ["The learned potential PET-MAD, first guess at the structure, which DFT may not use (9 atoms): 17 s on 4 vCPUs (Intel Xeon).", "r²SCAN single point, 6 runs (9 atoms): from 11 s (144 k-points, light settings) to 42 s (144 k-points, spin-polarised, light settings) on 4 vCPUs (AMD EPYC), summing to 2.0 min.", "r²SCAN single point, 5 runs (spin-polarised): from 11 s to 23 s (both of those: 18 atoms, 72 k-points, light settings) on 16 vCPUs (AMD EPYC), summing to 84 s.", "r²SCAN relaxation, 2 runs (9 atoms, 196 k-points, 4 steps): 12 s and 18 s (spin-polarised) on 16 vCPUs (AMD EPYC).", "r²SCAN single point with band energies (9 atoms, 375 k-points, bands at 117 k-points, spin-polarised): 28 s on 16 vCPUs (AMD EPYC).", "Together these used 47 vCPU-minutes."]}}